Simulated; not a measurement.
{"material": "amorphous SiO₂/largely crystalline HfO₂ with an oxide layer of 75% Ac and 25% Eu", "family": "dipole layers between amorphous silica and largely crystalline hafnia", "design": {"dopant": "Eu", "codopant": "Ac", "share": 75}, "added_cations_1e14_per_cm2": {"Ac": 5.44, "Eu": 1.81}, "method": "Learned potentials made this structure. NEP89 quenched the two films, and PET-MAD relaxed them, and then, with every mass set to 25 u, melted the middle of the stack at 5000 K, held it at 3200 K for 4.5 ps, cooled it to 1400 K in 9 ps and then to 100 K, and relaxed it. r²SCAN in VASP at 420 eV (PAW, Γ point, dipole correction) then relaxed it for up to 12 steps, towards 0.12 eV/Å. Atoms tagged 0 stayed where the potentials put them, and those tagged 2 moved as one body. A threshold shift is the vacuum step of a blank, which is the same stack with a layer of HfO₂, less this stack's. The learned potential is poor for open 4f shells, so it melted Y in place of Eu, and only the DFT relaxation tells the two apart. There Eu is trivalent, with its 4f electrons held in the core, so their levels are left out of the gap. Our DFT code has no PAW file of Eu, Gd or Yb with 4f in the core, so VASP calculated these cells. The undoped ones are our DFT code's.", "check_against_measurements": "This method missed its check: for six elements, differences between mean shifts were 0.32 V off, where 0.25 was allowed and predicting no change gives 0.44. That supports a large change's direction, and not its size. The other quantities are unchecked. No measured shift was compared for Ac. No measured shift was compared for Eu.", "limits": "There is no silicon channel, gate metal or fixed charge, and the layer was put at the interface by hand. The potentials have no explicit long-range electrostatics. PET-MAD's energies favour large dipoles more than r²SCAN's do, so it probably exaggerates differences between layers. The slab's free faces can set its gap. The melt's height is fixed by an assumed volume for each oxide, which the added thickness mostly repeats.", "note": "This is one small glass. Its step scatters from glass to glass by 0.6 to 1.2 V, depending on the layer, so only the mean of many is a prediction. A state's shares are of its weight inside VASP's PAW spheres, and another division would give other shares.", "zero_of_the_shifts": "The blank only adds HfO₂ to HfO₂, which should shift nothing, yet its vacuum step lies 0.26 ± 0.05 V from that of the stack with no layer, for an unknown cause. So the zero of these shifts is unsure by about that much, and those from the blank were mostly more negative than the measured ones.", "threshold_shift_of_all_cells_V": {"mean": -0.591, "standard_error": 0.068, "cells": 127, "mean_from_the_stack_with_no_layer": -0.326}, "r2SCAN": {"vacuum_step_hafnia_less_silica_eV": -0.369, "slab_gap_eV": 4.054, "highest_filled_state_shares": {"O": 0.86, "Si": 0.0, "Hf": 0.05, "Eu": 0.02, "Ac": 0.07}, "lowest_empty_state_shares": {"O": 0.52, "Si": 0.2, "Hf": 0.05, "Eu": 0.02, "Ac": 0.22}, "threshold_shift_V": -1.045, "largest_force_left_eV_per_angstrom": 0.461, "dopants": {"Ac": {"effective_coordination_number": 5.38, "oxygen_bond_angstrom": 2.497, "share_of_its_oxygens_on_Si": 0.29, "share_of_its_oxygens_on_Hf": 0.62}, "Eu": {"effective_coordination_number": 6.8, "oxygen_bond_angstrom": 2.4, "share_of_its_oxygens_on_Si": 0.13, "share_of_its_oxygens_on_Hf": 0.87}}, "Si_O_Si_bridges": 45, "oxygens_on_one_Si": 6, "O_O_bonds": 0}, "structure_from_the_learned_potentials": {"cell_angstrom": [10.5, 10.5, 30.0], "elements": "O O O O O Si Si O Si Si Si O Si Si O O O Si O Si Si O O Si Si Si O O O O O Si O O O O O O O O Si O O O Si O O O O O O O O Si O O O Si Si O Si Si Si O Si O Si O O O O O Hf O O O Hf O Hf O O O O O O O Hf O O O Hf Hf O O O O Hf O O O O O O Hf Hf O Hf O Hf O O Hf O O Hf Hf O O Hf O Hf O Hf O Hf O Hf O O Hf O Hf O O Hf O O O O O O O Hf Hf O O O Eu Ac Ac Ac O Ac O O O Ac O O O Eu Ac O O", "tags": "10101100000011110010110100110001001100111010000101011100101101001011011021122222121211221221222121211111111222211122211221121112221212122121121111111111111111111111", "positions_angstrom": [[10.03, 7.755, 11.164], [6.463, 9.793, 5.353], [2.06, 6.197, 15.172], [7.145, 3.904, 5.734], [10.472, 6.646, 13.571], [9.461, 0.768, 9.149], [5.062, 9.721, 6.191], [4.737, 3.018, 6.277], [2.286, 0.317, 6.27], [1.471, 7.931, 7.539], [6.609, 5.971, 8.626], [3.157, 4.156, 8.007], [2.777, 5.29, 12.09], [0.906, 5.511, 14.27], [1.243, 8.149, 9.157], [4.332, 4.907, 12.461], [5.326, 6.929, 8.251], [5.747, 4.28, 6.468], [2.546, 6.839, 12.361], [3.699, 2.698, 7.466], [0.588, 8.795, 10.487], [7.144, 6.184, 16.179], [3.79, 0.089, 5.634], [7.76, 5.147, 11.239], [8.681, 3.822, 6.302], [6.807, 9.943, 8.62], [10.18, 10.126, 10.073], [4.242, 8.397, 11.31], [4.597, 8.189, 6.081], [6.177, 4.528, 8.019], [0.676, 4.201, 8.646], [3.908, 1.876, 10.163], [8.748, 3.639, 7.921], [8.982, 10.395, 5.414], [0.052, 4.499, 15.189], [6.786, 5.92, 10.211], [1.889, 9.407, 6.982], [8.011, 6.479, 7.905], [9.798, 2.19, 9.867], [7.822, 0.615, 9.224], [2.162, 4.028, 9.313], [4.516, 2.015, 8.685], [4.789, 2.633, 11.272], [9.978, 0.842, 7.63], [9.97, 1.032, 6.014], [5.452, 10.163, 7.73], [8.366, 7.775, 5.591], [2.418, 2.557, 10.031], [2.732, 6.909, 7.287], [1.692, 9.167, 11.64], [0.962, 0.732, 5.406], [5.766, 10.38, 12.321], [3.95, 0.299, 10.488], [2.972, 8.38, 12.35], [9.45, 2.54, 5.654], [2.49, 1.681, 7.144], [9.037, 4.569, 10.409], [7.912, 9.303, 5.932], [5.071, 9.738, 11.019], [6.268, 9.292, 9.991], [9.066, 6.73, 6.646], [9.396, 7.341, 12.613], [4.341, 6.862, 6.942], [4.889, 5.607, 6.037], [5.337, 3.591, 12.47], [9.337, 5.275, 5.964], [9.706, 3.686, 9.212], [8.227, 6.198, 12.375], [0.046, 7.358, 6.976], [2.468, 5.066, 10.505], [6.882, 4.035, 12.038], [7.828, 9.237, 7.566], [9.55, 9.408, 23.107], [1.632, 9.11, 20.581], [3.964, 4.34, 18.762], [0.163, 0.658, 22.828], [6.882, 7.657, 24.198], [5.73, 2.407, 24.637], [4.291, 2.406, 23.118], [2.922, 9.399, 24.58], [1.193, 3.877, 19.432], [0.478, 5.908, 24.643], [6.463, 3.99, 17.568], [5.731, 5.911, 24.637], [6.77, 9.469, 20.369], [3.687, 2.407, 20.878], [6.883, 4.158, 24.203], [2.921, 5.902, 24.591], [6.586, 9.622, 14.976], [0.164, 4.156, 22.831], [9.548, 2.408, 23.11], [3.013, 7.566, 20.569], [2.885, 0.656, 22.632], [5.411, 4.156, 22.822], [2.922, 2.398, 24.596], [9.314, 2.404, 20.858], [9.549, 5.908, 23.106], [6.796, 2.439, 20.261], [0.479, 2.405, 24.647], [9.23, 4.299, 18.889], [1.155, 2.212, 17.334], [4.485, 6.392, 16.506], [3.914, 2.127, 16.735], [7.864, 0.66, 20.515], [0.144, 5.782, 19.317], [4.123, 5.895, 21.042], [2.417, 0.656, 17.138], [5.412, 7.654, 22.812], [4.294, 5.904, 23.117], [2.888, 7.644, 22.632], [8.17, 2.411, 24.575], [7.886, 7.659, 20.275], [6.385, 0.478, 18.099], [1.603, 6.092, 20.636], [1.631, 7.653, 24.217], [1.629, 4.153, 24.223], [8.139, 4.158, 22.618], [1.217, 9.448, 17.644], [5.972, 5.926, 17.802], [8.138, 0.662, 22.618], [6.879, 0.658, 24.201], [6.893, 5.806, 19.875], [2.766, 0.5, 20.593], [8.17, 9.408, 24.568], [2.91, 4.312, 20.47], [3.836, 7.772, 18.782], [0.119, 9.489, 19.386], [2.886, 4.145, 22.639], [0.48, 9.405, 24.644], [4.295, 9.404, 23.109], [8.947, 2.25, 17.251], [1.631, 0.654, 24.219], [1.058, 0.935, 19.682], [0.166, 7.658, 22.823], [7.96, 4.166, 20.484], [5.731, 9.408, 24.631], [8.171, 5.911, 24.57], [3.786, 0.528, 18.901], [8.141, 7.655, 22.616], [4.144, 9.39, 20.926], [1.383, 6.24, 17.85], [5.409, 0.658, 22.816], [10.253, 2.391, 18.814], [5.186, 9.378, 18.756], [2.305, 0.458, 15.26], [8.149, 1.5, 14.689], [3.571, 8.82, 13.772], [5.221, 2.428, 18.557], [4.525, 0.603, 14.657], [2.491, 4.208, 16.736], [8.226, 3.814, 15.746], [6.631, 7.892, 18.417], [8.164, 0.039, 16.637], [8.678, 8.598, 13.295], [9.234, 5.899, 20.984], [4.191, 9.498, 16.828], [5.823, 7.475, 14.681], [5.4, 2.85, 13.864], [9.263, 9.422, 21.01], [9.163, 0.416, 18.948], [2.649, 7.765, 16.777], [7.999, 0.276, 12.823], [9.553, 7.681, 19.058], [1.688, 4.599, 13.084]]}, "structure_after_r2SCAN": {"cell_angstrom": [10.5, 10.5, 30.0], "elements": "O O O O O Si Si O Si Si Si O Si Si O O O Si O Si Si O O Si Si Si O O O O O Si O O O O O O O O Si O O O Si O O O O O O O O Si O O O Si Si O Si Si Si O Si O Si O O O O O Hf O O O Hf O Hf O O O O O O O Hf O O O Hf Hf O O O O Hf O O O O O O Hf Hf O Hf O Hf O O Hf O O Hf Hf O O Hf O Hf O Hf O Hf O Hf O O Hf O Hf O O Hf O O O O O O O Hf Hf O O O Eu Ac Ac Ac O Ac O O O Ac O O O Eu Ac O O", "tags": "10101100000011110010110100110001001100111010000101011100101101001011011021122222121211221221222121211111111222211122211221121112221212122121121111111111111111111111", "positions_angstrom": [[9.952, 7.711, 11.052], [6.463, 9.793, 5.353], [2.018, 6.329, 14.969], [7.145, 3.904, 5.734], [10.436, 6.775, 13.464], [9.468, 0.758, 9.155], [5.062, 9.721, 6.191], [4.737, 3.018, 6.277], [2.286, 0.317, 6.27], [1.471, 7.931, 7.539], [6.609, 5.971, 8.626], [3.157, 4.156, 8.007], [2.756, 5.215, 12.082], [0.838, 5.616, 14.15], [1.255, 8.138, 9.144], [4.273, 4.763, 12.516], [5.326, 6.929, 8.251], [5.747, 4.28, 6.468], [2.53, 6.768, 12.256], [3.699, 2.698, 7.466], [0.554, 8.754, 10.47], [7.076, 6.191, 16.126], [3.79, 0.089, 5.634], [7.734, 5.114, 11.207], [8.681, 3.822, 6.302], [6.807, 9.943, 8.62], [10.202, 10.109, 10.032], [4.187, 8.333, 11.214], [4.597, 8.189, 6.081], [6.177, 4.528, 8.019], [0.676, 4.201, 8.646], [3.834, 1.795, 10.125], [8.748, 3.639, 7.921], [8.982, 10.395, 5.414], [-0.0, 4.664, 15.13], [6.798, 5.962, 10.199], [1.889, 9.407, 6.982], [8.011, 6.479, 7.905], [9.803, 2.184, 9.852], [7.825, 0.616, 9.205], [2.153, 3.983, 9.3], [4.516, 2.015, 8.685], [4.662, 2.536, 11.277], [9.978, 0.842, 7.63], [9.97, 1.032, 6.014], [5.452, 10.163, 7.73], [8.366, 7.775, 5.591], [2.349, 2.474, 9.947], [2.732, 6.909, 7.287], [1.654, 9.096, 11.633], [0.962, 0.732, 5.406], [5.592, 10.372, 12.273], [3.862, 0.209, 10.348], [2.958, 8.296, 12.3], [9.45, 2.54, 5.654], [2.49, 1.681, 7.144], [9.029, 4.564, 10.388], [7.912, 9.303, 5.932], [4.994, 9.693, 10.966], [6.242, 9.291, 9.972], [9.066, 6.73, 6.646], [9.288, 7.371, 12.52], [4.341, 6.862, 6.942], [4.889, 5.607, 6.037], [5.318, 3.491, 12.421], [9.337, 5.275, 5.964], [9.71, 3.68, 9.212], [8.213, 6.11, 12.376], [0.046, 7.358, 6.976], [2.521, 4.975, 10.49], [6.81, 3.956, 11.858], [7.828, 9.237, 7.566], [9.447, 9.473, 22.852], [1.564, 9.244, 20.434], [3.984, 4.509, 18.597], [0.06, 0.724, 22.572], [6.778, 7.723, 23.943], [5.627, 2.473, 24.382], [4.188, 2.472, 22.863], [2.819, 9.465, 24.325], [1.209, 3.99, 19.078], [0.375, 5.974, 24.388], [6.357, 3.959, 17.401], [5.628, 5.977, 24.382], [6.69, 9.41, 20.244], [3.617, 2.46, 20.564], [6.779, 4.224, 23.948], [2.818, 5.968, 24.336], [6.734, 10.005, 14.759], [0.06, 4.222, 22.576], [9.444, 2.474, 22.855], [2.912, 7.666, 20.324], [2.782, 0.722, 22.377], [5.308, 4.222, 22.566], [2.819, 2.464, 24.341], [9.294, 2.505, 20.622], [9.446, 5.974, 22.851], [6.749, 2.507, 20.149], [0.375, 2.471, 24.392], [9.205, 4.423, 18.652], [0.864, 2.305, 16.966], [4.378, 6.355, 16.379], [3.655, 2.116, 16.589], [7.714, 0.649, 20.185], [0.07, 5.909, 19.049], [4.025, 6.008, 20.805], [2.14, 0.822, 17.169], [5.309, 7.72, 22.557], [4.19, 5.97, 22.862], [2.785, 7.71, 22.376], [8.066, 2.477, 24.32], [7.794, 7.647, 20.09], [6.522, 0.51, 18.259], [1.538, 6.172, 20.364], [1.527, 7.719, 23.962], [1.526, 4.218, 23.968], [8.035, 4.223, 22.363], [1.024, 9.49, 17.521], [5.816, 5.851, 17.684], [8.035, 0.728, 22.363], [6.776, 0.724, 23.946], [6.796, 5.768, 19.736], [2.755, 0.522, 20.345], [8.066, 9.474, 24.313], [2.844, 4.422, 20.226], [3.675, 7.971, 18.549], [0.028, 9.522, 19.25], [2.783, 4.211, 22.384], [0.376, 9.471, 24.389], [4.192, 9.47, 22.854], [8.688, 2.354, 17.283], [1.528, 0.72, 23.964], [1.148, 1.043, 19.288], [0.063, 7.724, 22.568], [7.922, 4.2, 20.256], [5.628, 9.473, 24.376], [8.067, 5.977, 24.315], [3.699, 0.396, 18.585], [8.037, 7.721, 22.36], [4.069, 9.452, 20.744], [1.251, 6.454, 17.604], [5.306, 0.724, 22.561], [10.178, 2.51, 18.637], [5.256, 9.328, 18.515], [2.344, -0.143, 15.496], [8.47, 1.664, 14.597], [3.568, 8.713, 13.723], [5.146, 2.437, 18.454], [4.47, 0.57, 14.659], [2.378, 4.424, 16.614], [8.198, 3.936, 15.634], [6.573, 7.79, 18.335], [8.37, 0.177, 16.442], [8.514, 8.626, 13.114], [9.17, 5.954, 20.759], [4.827, 9.248, 16.506], [5.885, 7.699, 14.771], [5.566, 2.724, 13.782], [9.147, 9.471, 20.799], [9.208, 0.494, 18.806], [2.595, 8.05, 16.384], [7.869, 0.456, 12.779], [9.48, 7.748, 18.884], [1.585, 4.593, 13.02]]}, "run_times": ["melt and quench of 2 cells with the learned potential PET-MAD, 64 runs (164 atoms): 3,180 to 7,196 s each on 4 vCPUs (AMD EPYC).", "r²SCAN relaxation in VASP, 128 runs (164 atoms): 1,221 to 12,076 s each on 16 vCPUs (AMD EPYC, Intel Xeon).", "HSE06 single point in VASP, 4 runs (164 atoms): 1,514 to 2,201 s each on 16 vCPUs (AMD EPYC)."]}